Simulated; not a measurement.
{"formula": "ZrV2Al4", "space_group": "I4/mmm", "property": "relaxed structure and formation energy", "method": {"name": "r²SCAN", "program": "dft", "known_error": "On magnetic metals in our tests, it missed measured formation enthalpies by 0.08 eV per atom and volumes by 2% on average. Its competing phases and elements may have used any of our builds. Put on one zero, their energies agreed within 0.13 meV per atom in nine of ten, but about one magnetic run in fifty ended in another state."}, "notes": ["A learned potential took the relaxation's first steps, and DFT finished it. No distortion of lower symmetry was looked for, except any that an order of spins or orbitals brings, so the crystal may be unstable against one.", "In our tests the cohesive energies of 22 transition metals missed by 0.4 eV per atom on average, and a compound carries its elements' errors in proportion.", "The states at the Fermi level are averaged over about 0.1 eV.", "The formation energy is relative to ω-Zr (lower in r²SCAN than its usual form), bcc V and fcc Al.", "Our list of phases has no other structure of this formula, so none was compared."], "caution": "Some of these results are doubtful; see the notes after them.", "values": {"formation_energy_eV_per_atom": -0.471, "energy_above_hull_meV_per_atom": 0, "cohesive_energy_eV_per_atom": 4.67, "band_gap_eV": 0.0, "states_at_fermi_level_per_eV_per_atom": 0.26, "unenhanced_sommerfeld_coefficient_mJ_per_K2_per_mol_of_atoms": 0.6, "density_g_per_cm3": 4.46, "volume_Å3_per_atom": 16.02, "magnetic_order": "antiferromagnetic", "kind_of_order_is_decided_in_this_method": true, "net_moment_μB_per_formula_unit": 0.0, "dimensions_of_bonding": 3, "is_polar": false, "nearest_neighbours_Å": {"V–V": 2.59, "Al–Al": 2.6, "Zr–Al": 2.82}, "neighbours": {"Zr": "12 Al (4 at 2.82 and 8 at 3.17 Å) and 8 V at 3.54 Å", "V": "2 V at 2.59 Å, 8 Al at 2.71 Å and 4 Zr at 3.54 Å", "Al": "4 Al (2 at 2.60 and 2 at 2.77 Å), 4 V at 2.71 Å and 3 Zr (1 at 2.82 and 2 at 3.17 Å)"}, "lowest_mixture_of_other_formulas": [{"formula": "VAl", "space_group": "P2_1/m", "share_of_atoms": 0.571, "formation_energy_eV_per_atom": -0.351, "structure_is_from": "OQMD"}, {"formula": "ZrAl2", "space_group": "P6_3/mmc", "share_of_atoms": 0.429, "formation_energy_eV_per_atom": -0.607, "structure_is_from": "the Materials Project"}], "energy_above_that_mixture_meV_per_atom": -11}, "structure": {"cell": {"a": 6.582, "c": 5.178}, "sites": [["Zr", "2a", 0, 0, 0], ["V", "4d", 0, 0.5, 0.25], ["Al", "8h", 0.3028, 0.3028, 0]], "relaxed_in": "r²SCAN", "before_relaxation": {"source": "a calculated one, made by putting other elements into a structure from the Materials Project or the Crystallography Open Database and relaxing it with the learned potential PET-OMat", "space_group": "I4/mmm", "cell": {"a": 6.608, "c": 5.116}, "sites": [["Zr", "2a", 0, 0, 0], ["V", "4d", 0, 0.5, 0.25], ["Al", "8h", 0.3025, 0.3025, 0]]}}, "notes_on_the_results": {"notes": ["The hull is built from a list of measured and predicted phases of these elements, in the same method. Most of those were relaxed by a learned potential and then loosely by DFT, which in a few left the potential's cell as it was. Where a further search of such a phase's structure and magnetic order ended lower and lowers the hull, that result counts.", "The relaxed crystal is itself among the listed phases, one built by analogy with a form of ZrV₂Ga₄.", "Only some starts reach its moments, and DFT often gives such a metal moments that the real one lacks, so this one's may not be real.", "It has no gap, as the valence and conduction bands overlap, by at least 0.51 eV."]}, "run_times": {"relaxation_and_ground_state": ["The learned potential PET-OMat, first guess at the structure, which DFT may not use (7 atoms): 10 s on 4 vCPUs (AMD EPYC).", "r²SCAN single point, 12 runs: from 4 s (7 atoms, 320 k-points, light settings) to 15 s (14 atoms, 160 k-points, spin-polarised, light settings) on 4 vCPUs (AMD EPYC), summing to 1.7 min.", "r²SCAN single point, 5 runs (14 atoms, spin-polarised): from 10 s (160 k-points, light settings) to 15 s (384 k-points) on 16 vCPUs, summing to 64 s.", "r²SCAN relaxation, 2 runs (7 atoms): 7 s (7×7×7 k-mesh, 6 steps) and 12 s (320 k-points, 5 steps) on 4 vCPUs (AMD EPYC).", "r²SCAN relaxation (14 atoms, 160 k-points, spin-polarised, 6 steps): 14 s on 16 vCPUs (AMD EPYC).", "r²SCAN single point with band energies, 4 runs (14 atoms, 384 k-points, spin-polarised): from 15 s (bands at 32 k-points) to 28 s (bands at 328 k-points) on 16 vCPUs (AMD EPYC), summing to 78 s.", "Together these used 50 vCPU-minutes."]}}